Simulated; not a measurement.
{"formula": "SrFeN2", "space_group": "P2_1/c", "property": "electric field gradients and quadrupole couplings", "method": {"name": "r²SCAN", "program": "dft", "known_error": "In our tests on 74 crystals, none a known magnet or with a U, 83 quadrupole couplings lay typically 10% from the measured ones, but small ones can be far off, and in four salts with nearly degenerate d orbitals Fe's Mössbauer splittings were mostly 1.6 to 3 times too large."}, "notes": ["The gradients are for atoms at rest. Vzz is the tensor's principal value of largest size. A coupling is the size of eQVzz/h, for the isotope's tabulated quadrupole moment Q (Stone, IAEA, INDC(NDS)-0833, 2021). A site's number counts its element's sites in the structure's order.", "The remaining notes are on the crystal's structure and ground state.", "r²SCAN can give a metal moments that are too large, or that the real one lacks, and can choose the wrong order."], "caution": "Some of these results are doubtful; see the notes after them.", "values": {"sites": {"Sr": {"Vzz_1e21_V_per_m2": -4.43, "asymmetry": 0.38, "isotope": "87Sr", "quadrupole_coupling_size_MHz": 32.7, "highest_NQR_line_MHz": 5.38}, "Fe": {"Vzz_1e21_V_per_m2": -2.26, "asymmetry": 0.49}, "N1": {"Vzz_1e21_V_per_m2": 2.93, "asymmetry": 0.47, "isotope": "14N", "quadrupole_coupling_size_MHz": 1.45, "highest_NQR_line_MHz": 1.26}, "N2": {"Vzz_1e21_V_per_m2": -2.37, "asymmetry": 0.33, "isotope": "14N", "quadrupole_coupling_size_MHz": 1.17, "highest_NQR_line_MHz": 0.977}}}, "structure": {"cell": {"a": 5.918, "b": 7.936, "c": 5.48, "beta": 114.99}, "sites": [["Sr", "4e", 0.1743, 0.093, 0.3382], ["Fe", "4e", 0.4075, 0.6346, 0.4064], ["N", "4e", 0.2598, 0.0729, 0.9049], ["N", "4e", 0.3343, 0.6907, 0.0651]], "relaxed_in": "r²SCAN", "starting_structure": "a guess, made by putting other elements into another crystal's structure, and relaxing or resizing it with learned potentials"}, "ground_state": {"method": "r²SCAN", "program": "dft", "energy_above_hull_meV_per_atom": 40, "magnetic_order": "ferrimagnetic"}, "notes_on_the_results": {"notes": ["By Löwdin's projections, N1's p orbital along the axis of Vzz holds 1.30 electrons, and the two across it 1.45 each on average; N2's p orbital along the axis of Vzz holds 1.46 electrons, and the two across it 1.36 each on average. These counts move charge from anions to cations, so they compare only between sites with like neighbours, and to about 0.03 electron. In our tests an imbalance of under 0.2 electron followed the gradient poorly.", "At Sr and Fe, a coarser mesh of k-points may change the gradient by up to a quarter, or by 0.04 × 10²¹ V/m² where it is small.", "The gradients are those of the magnetic state, whose order, uneven filling of the orbitals or slight distortion can give a site a gradient or an asymmetry that the structure's symmetry forbids. Where it makes a site's atoms differ, the largest is given. Vzz runs from +2.66 to +2.93 at N1, from −2.37 to −2.04 at N2, from −4.43 to −4.28 at Sr and from −2.26 to +1.96 at Fe. An NQR line leaves out the hyperfine field of that order, which would split it.", "The remaining notes are on the crystal's structure and ground state.", "In its magnetic order, a distortion shifts atoms by up to 0.10 Å, which is averaged out in the structure that is given.", "Without a U, r²SCAN may turn an insulating nitride with moments into a metal: in our tests HSE06 opened a gap of over 0.3 eV in 12 of 40 such metals."]}, "run_times": {"this_property": ["r²SCAN single point with electric field gradients (16 atoms, 792 k-points, spin-polarised): 6.3 min on 16 vCPUs (Intel Xeon).", "r²SCAN single point with electric field gradients (16 atoms, 400 k-points, spin-polarised): 12 min on 4 vCPUs (Intel Xeon).", "r²SCAN single point (16 atoms, 400 k-points, spin-polarised): 15 min on 4 vCPUs (Intel Xeon).", "Together these used 3.5 vCPU-hours."]}}